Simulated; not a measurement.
{"formula": "Sr2Y3Te6", "space_group": "C2/m", "property": "Bader charges", "method": {"name": "r²SCAN+rVV10, with Bader's analysis of the density", "program": "our DFT code", "known_error": "In our tests on over 100 crystals, our DFT code's and VASP's mean charges of an element differed by 0.01 e in the median, and by about 0.3 e at most, in perchlorates, where our DFT code's match a calculation with all the electrons."}, "notes": ["A Bader charge is not an oxidation state: in a salt it's usually smaller, and in an alloy it also counts how the atoms share the space.", "Our own script averages the atoms' charges, and gives any maximum of the density on a bond between two like atoms of a non-metal or metalloid to those atoms.", "Electrons between the atoms, as in an electride, count as an atom's unless the density has a maximum there.", "The values leave out spin–orbit coupling."], "values": {"mean_charges_e": {"Sr": 1.45, "Y": 1.81, "Te": -1.39}, "mean_basin_volumes_Å3": {"Sr": 20.2, "Y": 16.8, "Te": 48.1}}, "structure": {"cell": {"a": 7.628, "b": 13.218, "c": 7.985, "beta": 108.67}, "sites": [["Sr", "4g", 0, 0.1661, 0], ["Y", "2c", 0, 0, 0.5], ["Y", "4h", 0, 0.3316, 0.5], ["Te", "4i", 0.261, 0, 0.2684], ["Te", "8j", 0.2473, 0.1641, 0.7334]], "relaxed_in": "r²SCAN+rVV10", "starting_structure": "a calculated one from the Alexandria database"}, "ground_state": {"method": "r²SCAN+rVV10", "program": "our DFT code", "energy_above_hull_meV_per_atom": 13, "magnetic_order": "none"}, "run_times": {"this_property": ["Our DFT code, r²SCAN+rVV10 single point with Bader charges (11 atoms, 294 k-points): 24 s on 16 vCPUs (AMD EPYC)."]}}